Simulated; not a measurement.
{"formula": "RbTaO3", "space_group": "C2/m", "property": "Seebeck coefficient against doping and temperature", "of": {"carriers": "electrons"}, "method": {"name": "Boltzmann equation at a constant relaxation time, on r²SCAN's bands with spin–orbit coupling", "program": "The DFT code and BoltzTraP2 26.3.1", "known_error": "In our only tests with gaps over 1 eV in r²SCAN, on three oxides and TiCoSb, whose gaps reach 2.2 eV, it fell short of all 14 measured coefficients, typically by a third. Our checks add no k-points between the lines that a note describes, so a value can occasionally be off by several times what they show, above all where many bands cross near an edge, as in a supercell."}, "notes": ["Each mass is that of one parabolic band with as many electrons and the same conductivity or Seebeck coefficient.", "While one sign of carrier conducts, the coefficient depends on how the relaxation time changes with energy, and not on its length. The second set of values has scattering in proportion to the density of states, which in doped crystals missed measurements by more, nearly always falling short, and sometimes had the wrong sign.", "The highest power factor is sought among the dopings of 10¹⁷ to 10²¹ per cm³ that give the coefficient the carriers' own sign, and leave the Fermi level within 0.5 eV of the gap.", "Doping only moves the Fermi level in the static crystal's bands, which is crude at 10²¹ per cm³. Phonon drag and polarons are left out, and whether the crystal can be so doped or so heated isn't calculated.", "The remaining notes are on the crystal's structure and ground state.", "In a wide-gap oxide of Ti, V, Nb, Ta, Mo or W, the gap in r²SCAN is typically 0 to 15% below the measured edge of absorption, by our tests."], "caution": "Some of these results are doubtful; see the notes after them.", "values": {"net_doping_per_cm3": [1e+18, 1e+19, 1e+20, 1e+21], "seebeck_coefficient_microvolt_per_K": {"300 K": [-661, -463, -266, -73], "600 K": [-706, -507, -308, -101], "900 K": [-723, -525, -325, -116]}, "seebeck_coefficient_with_scattering_by_density_of_states_microvolt_per_K": {"300 K": [-620, -422, -227, -42], "600 K": [-680, -481, -282, -76], "900 K": [-705, -507, -307, -99]}, "seebeck_coefficient_by_axis_microvolt_per_K": {"best conducting": {"300 K": [-655, -456, -259, -63], "600 K": [-699, -500, -301, -93], "900 K": [-718, -519, -320, -110]}, "second": {"300 K": [-685, -487, -289, -91], "600 K": [-721, -522, -323, -114], "900 K": [-734, -535, -336, -126]}, "third": {"300 K": [-597, -398, -199, -4], "600 K": [-660, -461, -262, -58], "900 K": [-691, -492, -293, -86]}}, "conductivity_over_relaxation_time_1e18_per_ohm_m_s": {"300 K": [0.0055, 0.055, 0.53, 3.8], "600 K": [0.0031, 0.031, 0.3, 2.2], "900 K": [0.002, 0.02, 0.19, 1.5]}, "conductivity_over_relaxation_time_by_axis_1e18_per_ohm_m_s": {"best conducting": {"300 K": [0.01, 0.099, 0.96, 6.5], "600 K": [0.0053, 0.053, 0.51, 3.7], "900 K": [0.0033, 0.033, 0.32, 2.4]}, "second": {"300 K": [0.0054, 0.054, 0.54, 4.6], "600 K": [0.0036, 0.036, 0.35, 2.8], "900 K": [0.0024, 0.024, 0.24, 1.9]}, "third": {"300 K": [0.001, 0.01, 0.089, 0.31], "600 K": [0.00036, 0.0036, 0.034, 0.19], "900 K": [0.00019, 0.0019, 0.019, 0.12]}}, "fermi_level_above_the_conduction_band_bottom_eV": {"300 K": [-0.14, -0.08, -0.02, 0.06], "600 K": [-0.35, -0.23, -0.11, 0.03], "900 K": [-0.56, -0.38, -0.2, -0.01]}, "conductivity_mass_in_electron_masses": {"300 K": [5.2, 5.2, 5.3, 7.4], "600 K": [9.2, 9.2, 9.4, 13], "900 K": [14, 14, 15, 19]}, "seebeck_mass_in_electron_masses": {"300 K": [3.7, 3.7, 3.6, 2.5], "600 K": [2.6, 2.6, 2.5, 1.8], "900 K": [2.0, 2.0, 1.9, 1.4]}, "highest_power_factor_over_relaxation_time_1e10_W_per_m_K2_s": {"300 K": 4.5, "600 K": 3.8, "900 K": 2.9}, "doping_at_that_power_factor_per_cm3": {"300 K": 3e+20, "600 K": 3e+20, "900 K": 4e+20}, "seebeck_coefficient_at_that_power_factor_microvolt_per_K": {"300 K": -185, "600 K": -200, "900 K": -203}, "gap_of_these_bands_eV": 4.09}, "structure": {"cell": {"a": 9.614, "b": 8.52, "c": 8.169, "beta": 95.06}, "sites": [["Rb", "4g", 0, 0.234, 0], ["Rb", "4i", 0.3382, 0, 0.2608], ["Ta", "4h", 0, 0.1894, 0.5], ["Ta", "4i", 0.2604, 0, 0.6959], ["O", "4i", 0.1227, 0, 0.448], ["O", "4i", 0.3315, 0, 0.909], ["O", "8j", 0.1135, 0.34, 0.3977], ["O", "8j", 0.1197, 0.1672, 0.7111]], "relaxed_in": "r²SCAN", "starting_structure": "a measured one from the Crystallography Open Database"}, "ground_state": {"method": "r²SCAN", "program": "dft", "energy_above_hull_meV_per_atom": 0, "magnetic_order": "none"}, "notes_on_the_results": {"notes": ["The electrons are so heavy that they may hop rather than move in bands, which the calculation assumes.", "The bands have a gap of 4.09 eV, against a gap of 4.12 eV without spin–orbit coupling.", "Within 0.3 eV of their bottom, the conduction bands have minima at the zone-boundary point k = (1, 0, 0) (one valley). Here k is in the reciprocal axes of the conventional cell. Valleys with a barrier of under 15 meV between them count as one. Where two bands cross, the interpolation can make the crossing look like a valley.", "The sums count the calculated bands' states within 1.2 eV of the band edges, with BoltzTraP2's limit on the Fermi function's argument (fd._FD_XMAX) set to 60. For the second set, our script finds the mean squared velocity at each energy in bins of 0.005 meV, on up to eight randomly shifted k-meshes.", "BoltzTraP2 interpolated the bands from 150 k-points that symmetry leaves distinct, and misses further points near the edges by about 2 meV. The crystal's lattice planes lie up to 8.1 Å apart, so each k-point near a band edge was put on a line of 16 across the zone, at right angles to those planes. As a check, the sums were repeated with lines of half as many, and with a Fourier series that is smoother from one line to the next, each time with other random shifts. That changes the given tables of Seebeck coefficients and conductivities by 1% or less, with a coefficient's size taken as at least 86 μV/K and at most 500.", "The values without an axis are for grains of all orientations side by side. In so low a symmetry the axes are the conductivity's principal ones, which are found anew at each doping and temperature. It can conduct under 5% as well along the third as it does at best, so the coefficient there is of little use."]}, "run_times": {"this_property": ["r²SCAN+SOC single point with band energies, 2 runs (20 atoms, 32 k-points): 18 s (bands at 42 k-points) and 29 s (bands at 40 k-points) on 16 vCPUs.", "r²SCAN+SOC single point with band energies (20 atoms, 32 k-points, bands at 114 k-points): 94 s on 16 vCPUs (Intel Xeon).", "BoltzTraP2, band interpolation and Boltzmann transport, 3 runs (20 atoms, 18 bands): from 13 s to 23 s (both of those: 150 irreducible k-points) on 4 vCPUs (AMD EPYC), summing to 55 s.", "BoltzTraP2, band interpolation and search for valleys (20 atoms, 18 bands, 42 irreducible k-points): 2 s on 4 vCPUs (AMD EPYC).", "Together these used 41 vCPU-minutes."]}}